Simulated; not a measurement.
{"material": "amorphous B₀.₆Y₀.₄O₁.₂₉N₀.₁₄ on Si₃Ge", "family": "amorphous insulators on silicon, germanium and other cubic channels", "design": {"channel": "Si3Ge", "host": "B", "guest": "Y", "share": 0.4, "nitrogen": 0.1}, "what": "one cell of amorphous B₀.₆Y₀.₄O₁.₂₉N₀.₁₄", "formula": "Y19B28N7O60", "method": "Quenched from the melt with the learned potential PET-MAD, which also gave the vibrations, and relaxed with its cell in r²SCAN (our DFT code). The gap with vibrations is from one snapshot, so its difference from the gap at rest is noisy. A gap is at Γ. It passes over one filled level for every 20 anions, and up to as many empty ones that are spread over fewer than ten atoms. The optical permittivity is from r²SCAN in VASP.", "check_against_measurements": {"summary": "This method failed its check, against internal photoemission from one group on 12 channels and photoemission from seven groups on silicon. Between channels, a change in the insulator's conduction edge over the channel's valence edge was 0.68 eV off (root mean square), where 0.5 was allowed and predicting no change gives 0.70. A change of insulator was 0.69 eV off for electrons, against 0.64, and 0.87 for holes, against 0.92. Without silica, both were about twice as far off as predicting no change. Against internal photoemission, the conduction edges of insulators other than silica lay 0.5 eV too low on silicon, on average, and 0.5 eV too high on germanium. Barriers for holes were 0.7 eV too high on average, and Al₂O₃'s and HfO₂'s on silicon 0.9 to 2.3 eV too high. Nine of the alloy channels weren't compared, SiGe among them. The channel's gap, which the barrier for electrons subtracts, is unchecked, as are the density, the permittivity and the bonds.", "properties": {}}, "caveats": ["By our own rule, a cell is partly crystallised if its cations' strongest Bragg peak is over half a perfect crystal's. Glassy ones have 0.15 to 0.4 of it, and some lie between.", "The hybrid's gaps of these glasses can miss those of real films by about 2 eV either way. Silica's is 9.9 eV against a measured 8.9 (Afanas'ev and Stesmans, 2000)."], "quench_ps": 14.1, "partly_crystallised": false, "density_g_cm3": 3.45, "optical_permittivity_zz": 3.026, "gap_ev": {"r2scan": 4.412, "hse06": 5.494, "dielectric_dependent_pbe0": 6.984, "dielectric_dependent_pbe0_with_vibrations": 6.858}, "cations": {"B": {"anions_around": 2.929, "median_bond_angstrom": 1.38}, "Y": {"anions_around": 6.842, "median_bond_angstrom": 2.341}}, "largest_force_left_ev_angstrom": 0.082, "structure_from_learned_potential": {"lattice_angstrom": [[11.37, 0.0, 0.0], [0.0, 11.37, 0.0], [0.0, 0.0, 11.37]], "sites_fractional": [["O", 0.8851, 0.3066, 0.7091], ["O", 0.3983, 0.3108, 0.7312], ["O", 0.9219, 0.2994, 0.314], ["B", 0.5714, 0.7055, 0.4985], ["O", 0.323, 0.0986, 0.591], ["Y", 0.3395, 0.1308, 0.7936], ["B", 0.1064, 0.5786, 0.3956], ["O", 0.734, 0.0215, 0.3786], ["Y", 0.244, 0.253, 0.4826], ["Y", 0.9844, 0.4219, 0.978], ["Y", 0.799, 0.698, 0.9], ["O", 0.8934, 0.6015, 0.643], ["N", 0.0292, 0.527, 0.4916], ["O", 0.9692, 0.9061, 0.2944], ["O", 0.3798, 0.4815, 0.3249], ["Y", 0.4225, 0.8665, 0.4083], ["B", 0.1346, 0.5629, 0.177], ["Y", 0.3617, 0.5607, 0.5264], ["O", 0.5261, 0.9704, 0.037], ["Y", 0.5507, 0.5416, 0.2773], ["O", 0.0256, 0.0996, 0.734], ["B", 0.4372, 0.6824, 0.0326], ["B", 0.7529, 0.5135, 0.0799], ["B", 0.5376, 0.9773, 0.1558], ["O", 0.6186, 0.4097, 0.7777], ["O", 0.669, 0.4398, 0.1567], ["O", 0.2665, 0.0488, 0.9485], ["O", 0.015, 0.2962, 0.1244], ["B", 0.4603, 0.314, 0.6306], ["O", 0.4936, 0.6775, 0.4035], ["N", 0.0631, 0.5793, 0.2789], ["O", 0.6324, 0.6018, 0.8477], ["B", 0.6648, 0.3156, 0.3765], ["O", 0.2076, 0.4308, 0.563], ["N", 0.366, 0.7918, 0.5967], ["O", 0.9224, 0.1244, 0.2051], ["Y", 0.9809, 0.9259, 0.6844], ["O", 0.4937, 0.0378, 0.696], ["B", 0.4311, 0.0487, 0.5916], ["N", 0.0677, 0.4938, 0.7091], ["O", 0.0217, 0.0872, 0.9923], ["B", 0.2003, 0.0264, 0.3086], ["O", 0.8216, 0.0408, 0.9601], ["O", 0.3974, 0.749, 0.9523], ["O", 0.8288, 0.1903, 0.5419], ["Y", 0.4818, 0.7035, 0.7516], ["B", 0.0991, 0.4804, 0.59], ["B", 0.9405, 0.6102, 0.5331], ["B", 0.642, 0.3788, 0.0533], ["O", 0.1418, 0.0992, 0.3866], ["O", 0.5051, 0.1717, 0.8956], ["O", 0.7437, 0.9889, 0.7063], ["Y", 0.085, 0.8179, 0.4228], ["O", 0.3593, 0.5661, 0.7244], ["B", 0.7413, 0.8782, 0.7523], ["B", 0.9096, 0.245, 0.6055], ["O", 0.6186, 0.0538, 0.2054], ["O", 0.2331, 0.494, 0.1761], ["Y", 0.2411, 0.4224, 0.7798], ["Y", 0.6357, 0.035, 0.89], ["O", 0.2405, 0.9173, 0.3497], ["O", 0.9076, 0.6933, 0.4542], ["Y", 0.6617, 0.0877, 0.5597], ["O", 0.723, 0.6411, 0.0757], ["B", 0.2516, 0.8134, 0.614], ["B", 0.636, 0.2996, 0.7414], ["O", 0.4896, 0.0269, 0.4873], ["O", 0.2177, 0.0544, 0.1929], ["O", 0.097, 0.6089, 0.0658], ["O", 0.9274, 0.9356, 0.5093], ["O", 0.7753, 0.8234, 0.1707], ["Y", 0.9475, 0.9401, 0.1106], ["O", 0.563, 0.6325, 0.5909], ["B", 0.9153, 0.1169, 0.9524], ["O", 0.4228, 0.3514, 0.5259], ["Y", 0.9416, 0.0964, 0.3956], ["N", 0.7142, 0.4422, 0.9684], ["O", 0.4579, 0.9143, 0.2213], ["Y", 0.7955, 0.832, 0.3769], ["O", 0.7343, 0.6511, 0.2826], ["O", 0.2018, 0.6432, 0.4318], ["O", 0.1853, 0.2361, 0.7132], ["Y", 0.3071, 0.9211, 0.0728], ["N", 0.137, 0.8342, 0.6182], ["B", 0.473, 0.2446, 0.9856], ["O", 0.1511, 0.3589, 0.9366], ["O", 0.8415, 0.812, 0.7528], ["B", 0.0828, 0.1879, 0.6836], ["O", 0.5646, 0.2918, 0.0533], ["B", 0.2851, 0.4297, 0.2698], ["O", 0.1359, 0.8192, 0.0875], ["O", 0.2442, 0.323, 0.3018], ["O", 0.6494, 0.8421, 0.8233], ["O", 0.6863, 0.4256, 0.3908], ["O", 0.0293, 0.2351, 0.5747], ["B", 0.6626, 0.0937, 0.31], ["B", 0.0651, 0.7288, 0.0509], ["B", 0.8333, 0.2523, 0.8025], ["B", 0.7465, 0.7086, 0.1758], ["O", 0.9101, 0.5524, 0.8435], ["B", 0.6552, 0.4869, 0.8645], ["O", 0.8688, 0.4992, 0.119], ["N", 0.6403, 0.2056, 0.3609], ["Y", 0.8856, 0.4908, 0.3118], ["O", 0.6294, 0.8096, 0.4855], ["O", 0.716, 0.22, 0.7934], ["O", 0.9581, 0.7596, 0.0033], ["Y", 0.1841, 0.2062, 0.0571], ["B", 0.9513, 0.2425, 0.2104], ["O", 0.4748, 0.6215, 0.1157], ["O", 0.3618, 0.2697, 0.0087], ["B", 0.9588, 0.5472, 0.7326], ["O", 0.5796, 0.2634, 0.6407], ["O", 0.8962, 0.2333, 0.903]]}, "structure_after_r2scan": {"lattice_angstrom": [[11.44, -0.309, -0.261], [-0.309, 10.978, 0.192], [-0.261, 0.192, 11.706]], "sites_fractional": [["O", 0.8931, 0.2835, 0.7014], ["O", 0.3815, 0.2893, 0.7055], ["O", 0.9245, 0.3018, 0.3032], ["B", 0.5785, 0.716, 0.5027], ["O", 0.3268, 0.0737, 0.6116], ["Y", 0.3263, 0.1098, 0.8074], ["B", 0.1215, 0.5531, 0.3991], ["O", 0.745, 0.0267, 0.3432], ["Y", 0.2504, 0.2489, 0.5164], ["Y", 0.9792, 0.4384, 0.979], ["Y", 0.8014, 0.7048, 0.8991], ["O", 0.9315, 0.6382, 0.6345], ["N", 0.0442, 0.5241, 0.4991], ["O", 0.9697, 0.9068, 0.3051], ["O", 0.3948, 0.4379, 0.2876], ["Y", 0.4318, 0.8761, 0.4158], ["B", 0.1283, 0.5519, 0.1878], ["Y", 0.373, 0.5594, 0.5476], ["O", 0.5087, 0.9699, 0.0434], ["Y", 0.5477, 0.5413, 0.2793], ["O", 0.0539, 0.0295, 0.7213], ["B", 0.4515, 0.7021, 0.0387], ["B", 0.7438, 0.5151, 0.0777], ["B", 0.5414, 0.997, 0.1531], ["O", 0.6065, 0.4099, 0.7754], ["O", 0.6534, 0.4444, 0.1509], ["O", 0.2587, 0.0447, 0.9719], ["O", 0.0185, 0.3069, 0.1207], ["B", 0.4632, 0.3048, 0.6262], ["O", 0.5012, 0.6717, 0.4129], ["N", 0.0651, 0.5755, 0.2866], ["O", 0.6349, 0.6083, 0.8399], ["B", 0.6562, 0.3084, 0.3774], ["O", 0.2124, 0.4264, 0.5912], ["N", 0.3583, 0.7797, 0.5815], ["O", 0.9399, 0.1235, 0.206], ["Y", 0.982, 0.8692, 0.6394], ["O", 0.4606, 0.9782, 0.7445], ["B", 0.4286, 0.0151, 0.6316], ["N", 0.0751, 0.5003, 0.7161], ["O", 0.0153, 0.0867, 0.9911], ["B", 0.2107, 0.0471, 0.3083], ["O", 0.8115, 0.045, 0.968], ["O", 0.4152, 0.7378, 0.941], ["O", 0.835, 0.2029, 0.5192], ["Y", 0.4837, 0.7275, 0.7558], ["B", 0.1082, 0.4823, 0.6039], ["B", 0.9633, 0.616, 0.5236], ["B", 0.6163, 0.3916, 0.0479], ["O", 0.1558, 0.1002, 0.393], ["O", 0.5033, 0.1817, 0.8927], ["O", 0.7219, 0.0065, 0.7159], ["Y", 0.107, 0.786, 0.3524], ["O", 0.3717, 0.5663, 0.7352], ["B", 0.744, 0.8978, 0.7668], ["B", 0.9156, 0.2303, 0.6002], ["O", 0.6302, 0.0839, 0.1775], ["O", 0.2206, 0.4807, 0.1859], ["Y", 0.2482, 0.4141, 0.792], ["Y", 0.6219, 0.0359, 0.8943], ["O", 0.2566, 0.9289, 0.3261], ["O", 0.9121, 0.6801, 0.4347], ["Y", 0.6936, 0.0524, 0.532], ["O", 0.7192, 0.6478, 0.0682], ["B", 0.2436, 0.7977, 0.5702], ["B", 0.631, 0.298, 0.7433], ["O", 0.5019, 0.0064, 0.5412], ["O", 0.224, 0.0939, 0.199], ["O", 0.0892, 0.6066, 0.0804], ["O", 0.8706, 0.9503, 0.5138], ["O", 0.772, 0.8342, 0.1638], ["Y", 0.937, 0.947, 0.1175], ["O", 0.5725, 0.6596, 0.6047], ["B", 0.9088, 0.1197, 0.9524], ["O", 0.4355, 0.3591, 0.524], ["Y", 0.9534, 0.099, 0.394], ["N", 0.6996, 0.4437, 0.9683], ["O", 0.4742, 0.9453, 0.2388], ["Y", 0.7972, 0.8299, 0.3667], ["O", 0.7333, 0.6517, 0.2705], ["O", 0.2289, 0.6104, 0.4182], ["O", 0.1692, 0.2155, 0.743], ["Y", 0.3043, 0.9378, 0.1134], ["N", 0.1313, 0.8135, 0.5431], ["B", 0.4522, 0.2649, 0.9536], ["O", 0.1388, 0.3809, 0.9403], ["O", 0.8441, 0.8369, 0.7626], ["B", 0.0851, 0.1438, 0.693], ["O", 0.5129, 0.3294, 0.0383], ["B", 0.277, 0.4221, 0.2829], ["O", 0.1276, 0.8152, 0.1367], ["O", 0.2156, 0.356, 0.3604], ["O", 0.6627, 0.8465, 0.8432], ["O", 0.6868, 0.4221, 0.3874], ["O", 0.0313, 0.1972, 0.5854], ["B", 0.6682, 0.1038, 0.2896], ["B", 0.0585, 0.7294, 0.0759], ["B", 0.836, 0.25, 0.7968], ["B", 0.7413, 0.7139, 0.166], ["O", 0.9171, 0.5711, 0.8305], ["B", 0.647, 0.4889, 0.8598], ["O", 0.859, 0.5006, 0.1193], ["N", 0.627, 0.194, 0.3607], ["Y", 0.8771, 0.4931, 0.3083], ["O", 0.6353, 0.8271, 0.4741], ["O", 0.7174, 0.2322, 0.8009], ["O", 0.9603, 0.7648, 0.0175], ["Y", 0.1722, 0.2136, 0.0373], ["B", 0.9599, 0.2485, 0.2062], ["O", 0.4784, 0.6713, 0.1405], ["O", 0.3367, 0.2817, 0.9346], ["B", 0.9761, 0.5661, 0.7304], ["O", 0.5741, 0.251, 0.6489], ["O", 0.9018, 0.2375, 0.8974]]}, "run_times": ["r²SCAN and HSE06 on the channel's crystal in our DFT code (8 atoms): 120 s on 16 vCPUs (Intel Xeon).", "melt, quench and vibrations of the glass with PET-MAD, 6 runs (114 atoms): 2,441 to 2,933 s each on 4 vCPUs (AMD EPYC).", "r²SCAN relaxation of the glass in our DFT code, 6 runs (114 atoms): 241 to 974 s each on 16 vCPUs (AMD EPYC, Intel Xeon).", "levels of the glass in our DFT code, once with HSE06 and twice with dielectric-dependent PBE0, 6 runs (114 atoms): 187 to 387 s each on 16 vCPUs (AMD EPYC, Intel Xeon).", "melt and quench of the insulator on the channel with PET-MAD, 10 runs (237 atoms): 617 to 4,186 s each on 16 vCPUs (AMD EPYC, Intel Xeon).", "r²SCAN relaxation of the stack in our DFT code, 10 runs (237 atoms): 182 to 443 s each on 16 vCPUs (AMD EPYC, Intel Xeon)."]}